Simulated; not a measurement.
{"reaction": "ReO3Me + HF → ReO3F + CH4", "what": "Exchange of Me in methyltrioxorhenium with HF, in the gas", "ligands": {"Me": "methyl"}, "about": "Each species is calculated as one uncharged molecule in vacuum, in its lowest form found, whatever its form in a real solid, liquid or vapour. Molecules are chosen to fill series, and some have never been made.", "series": ["Exchange of Me in ReO3Me with a co-reactant, in the gas"], "method": {"program": "The DFT code, in Gaussian basis sets, with all electrons and scalar relativity (X2C).", "structures": "Shapes, conformers and spins were searched with the learned potential OrbMol-v2. The lowest few of each spin were then relaxed in PBE0-D3(BJ), which also gave the harmonic vibrations. That used x2c-TZVPPall on C and H, and the energies' basis on other atoms.", "energies": "Single points on those structures, each with a search for lower electronic states, in x2c-TZVPPall (quadruple zeta from K on) with added diffuse functions, and with no counterpoise correction. Open shells are unrestricted, and so is a singlet where that lowers it. Each species has the spin that is lowest in ωB97M-V, which is the main method. ωB97M(2) is a double hybrid.", "CCSD(T)": "On restricted Hartree–Fock orbitals, in x2c-TZVPPall, plus MP2's change on going to x2c-QZVPPall with added diffuse functions. Hf to Hg instead have cc-pwCVTZ-PP and cc-pwCVQZ-PP, with core potentials. The valence is correlated, with any shells just under it, and the rest is frozen. It isn't extrapolated to a complete basis.", "thermal_terms": "An ideal gas at 1 bar, of rigid rotors with PBE0-D3(BJ)'s unscaled harmonic vibrations. The entropy of modes under about 100 cm⁻¹ is damped by Grimme's formula. Only one conformer counts, so entropies and free energies of floppy molecules are rough. All the methods share these terms, and the spin–orbit shift.", "charges_and_bond_orders": "Intrinsic charges and spin populations come from the DFT code's own form of intrinsic atomic orbitals, and bond orders are Wiberg–Mayer indices in similar orbitals.", "spin_orbit_coupling": "Its shift is that of self-consistent two-component PBE0, in a triple-zeta basis with spin–orbit core potentials on heavy atoms. A light degenerate radical has its first-order lowering instead, and a free F, Cl or Br atom has its hydride's shift plus that lowering (an atom's from the DFT code's built-in PBE atom)."}, "check_against_measurements": "This reaction counts as unchecked, as the check had too few cases like it. On 30 measured exchange enthalpies (nearly all the mean, per ligand, of replacing all of a centre's halides, methyls or hydrides with HF or water), ωB97M-V is off by a mean of 5 kJ/mol (11%), and passes the marks that were set beforehand.", "check_of_the_search": "Of 139 random reactions that were searched again, with 2.5 times the effort and other random starts, 0 of 263 species and 2 of 32 saddles came out over 4 kJ/mol lower. The largest fall in a barrier was 41 kJ/mol (13%). The reaction enthalpies moved by a mean of 0.1 kJ/mol (0.04%). That leaves out 1 whose repeat hadn't ended.", "products_less_reactants": {"enthalpy_at_298_K_kJ_per_mol": {"ωB97M-V": -56.3, "PBE0-D3(BJ)": -55.5, "r²SCAN-D4": -76.3, "ωB97M(2)": -59.8, "CCSD(T)": -54.4}, "agreement": "The 5 values agree on its sign. They span 22 kJ/mol, or 39% of ωB97M-V's.", "its_parts_kJ_per_mol": {"ωB97M-V electronic energy": -60.5, "spin–orbit shift": 1.6, "PBE0-D3(BJ) zero-point energy": 4.1, "heating to 298 K": -1.5}, "PBE0-D3(BJ)_entropy_at_298_K_J_per_mol_K": -5, "ωB97M-V_Gibbs_energy_at_1_bar_kJ_per_mol": {"298 K": -55, "500 K": -53, "700 K": -51}, "D3(BJ)_dispersion's_part_of_PBE0's_value_kJ_per_mol": 4.7}, "barrier": {"path": "One step, in the reactant's spin, in which one molecule of the co-reactant binds to the centre, and passes a hydrogen to the leaving ligand's donor atom. No other mechanism was searched, and one may be faster. Any complex of the two reactants isn't calculated here. Where a Lewis acid meets a base such as NH3 or H2O, the barrier from their complex can be higher by 100 kJ/mol or more.", "search": "It's the lowest found in 16 tries with the learned potential OrbMol-v2, refined in PBE0-D3(BJ). It was followed downhill to both sides in PBE0-D3(BJ) too.", "check_against_measurements": "This kind of step is unchecked, as the check had no such case. A check on 9 measured activation energies (of β-hydride elimination from alkyls of B, Al and Ga, and of the decay of SiH4, Si2H6 and GeH4) missed its marks, as only 5 gave a saddle in PBE0. With ωB97M-V added for such saddles, 9 of the same cases give one, and ωB97M-V is off by a mean of 10 kJ/mol (6.3%), and most on Si2H6, whose saddle lies under its products. Its changes between like molecules are 83% off, and too few are clear for a verdict.", "from_the_separate_reactants_to_the_saddle_without_tunnelling": {"enthalpy_at_298_K_kJ_per_mol": {"ωB97M-V": 139.7, "PBE0-D3(BJ)": 127.3, "r²SCAN-D4": 104.9, "ωB97M(2)": 128.9, "CCSD(T)": 138.7}, "agreement": "The 5 values agree on its sign. They span 35 kJ/mol, or 25% of ωB97M-V's.", "its_parts_kJ_per_mol": {"ωB97M-V electronic energy": 145.4, "spin–orbit shift": 1.6, "PBE0-D3(BJ) zero-point energy": -1.8, "heating to 298 K": -5.6}, "PBE0-D3(BJ)_entropy_at_298_K_J_per_mol_K": -142, "ωB97M-V_Gibbs_energy_at_1_bar_kJ_per_mol": {"298 K": 182, "500 K": 212, "700 K": 242}, "D3(BJ)_dispersion's_part_of_PBE0's_value_kJ_per_mol": -4.9}, "saddle_in_PBE0-D3(BJ)": {"imaginary_wavenumber_cm⁻¹": 931, "breaking": [{"bond": "F–H", "length_Å": 1.225, "order": 0.29}, {"bond": "Re–C", "length_Å": 2.329, "order": 0.39}], "forming": [{"bond": "C–H", "length_Å": 1.313, "order": 0.47}, {"bond": "Re–F", "length_Å": 2.118, "order": 0.28}], "moving_hydrogen's_intrinsic_charge_e": 0.33, "centre's_intrinsic_charge_e": 2.04, "atoms_Å": "Re 0.000 0.000 0.000; O 0.583 -1.254 -0.962; O -0.831 1.021 -1.059; O -1.166 -0.562 1.078; C 1.257 1.916 0.420; H 2.112 2.179 1.061; H 1.562 2.107 -0.607; H 0.432 2.560 0.715; F 1.519 -0.366 1.430; H 1.540 0.798 1.047"}}, "rates": {"method": "Transition-state theory for this one path, with no tunnelling or recrossing, for a free precursor molecule in 100 Pa of the co-reactant. It's capped where the step or its reverse would outrun the collisions of hard spheres 5 Å across. Where the two bind by over about 90 kJ/mol, most of the precursor can be held as their complex, and reacts more slowly than this. It's the forward rate alone, in the high-pressure limit, so a small molecule at a reactor's pressure can be far slower, and a surface far faster. The rates aren't checked against measurements, and an error of 10 kJ/mol changes one 8-fold at 300 °C. The methods share their entropies, whose error can be tenfold too, and isn't in the spread.", "200 °C": {"log10_of_the_rate_per_s": {"ωB97M-V": -12.9, "PBE0-D3(BJ)": -11.6, "r²SCAN-D4": -9.1, "ωB97M(2)": -11.8, "CCSD(T)": -12.8}, "spread_across_methods_in_powers_of_ten": 3.8, "in_ωB97M-V": {"set_by": "the saddle", "ΔH_kJ_per_mol": 139, "log10_of_the_prefactor_of_exp(−ΔH/RT)_per_s": 2.4}}, "300 °C": {"log10_of_the_rate_per_s": {"ωB97M-V": -10.2, "PBE0-D3(BJ)": -9.1, "r²SCAN-D4": -7.1, "ωB97M(2)": -9.2, "CCSD(T)": -10.1}, "spread_across_methods_in_powers_of_ten": 3.2, "in_ωB97M-V": {"set_by": "the saddle", "ΔH_kJ_per_mol": 139, "log10_of_the_prefactor_of_exp(−ΔH/RT)_per_s": 2.4}}, "400 °C": {"log10_of_the_rate_per_s": {"ωB97M-V": -8.3, "PBE0-D3(BJ)": -7.3, "r²SCAN-D4": -5.6, "ωB97M(2)": -7.5, "CCSD(T)": -8.2}, "spread_across_methods_in_powers_of_ten": 2.7, "in_ωB97M-V": {"set_by": "the saddle", "ΔH_kJ_per_mol": 139, "log10_of_the_prefactor_of_exp(−ΔH/RT)_per_s": 2.5}}}, "species": [{"species": "ReO3Me", "name": "methyltrioxorhenium", "formula": "CH3O3Re", "spin": "singlet", "starts_relaxed": {"by the learned potential": 16, "by DFT, until clearly higher": 3}, "in_PBE0-D3(BJ)": {"bonds_to_the_centre": [{"ligand": "O", "count": 3, "distances_Å": {"Re–O": 1.69}, "bond_order": 1.61, "relaxed_force_constant_N_per_m": 923, "ligand's_intrinsic_charge_e": -0.59}, {"ligand": "Me", "count": 1, "distances_Å": {"Re–C": 2.067}, "bond_order": 0.85, "relaxed_force_constant_N_per_m": 270, "ligand's_intrinsic_charge_e": -0.21}], "angles_degrees": {"C–Re–O": [106], "O–Re–O": [113]}, "centre's_charge_e": {"intrinsic": 1.98, "Bader": 2.7}, "dipole_moment_D": 3.14, "highest_filled_level_eV": -9.68, "orbital_gap_eV": 6.84, "zero_point_energy_kJ_per_mol": 121.0, "entropy_at_298_K_J_per_mol_K": 327, "strongest_harmonic_infrared_bands_[cm⁻¹,km/mol]": [[271, 15], [585, 16], [1030, 357], [1076, 23], [1422, 19]], "atoms_Å": "Re 0.000 0.000 0.000; O 1.049 -1.204 -0.553; O -1.067 0.540 -1.194; O -0.783 -0.421 1.437; C 1.196 1.622 0.463; H 1.909 1.329 1.234; H 1.729 1.939 -0.435; H 0.567 2.435 0.828"}}, {"species": "HF", "name": "hydrogen fluoride", "formula": "HF", "smiles": "F", "spin": "singlet"}, {"species": "ReO3F", "name": "fluorotrioxorhenium", "formula": "FO3Re", "spin": "singlet", "starts_relaxed": {"by the learned potential": 16, "by DFT, until clearly higher": 3}, "in_PBE0-D3(BJ)": {"bonds_to_the_centre": [{"ligand": "O", "count": 3, "distances_Å": {"Re–O": 1.683}, "bond_order": 1.63, "relaxed_force_constant_N_per_m": 953, "ligand's_intrinsic_charge_e": -0.56}, {"ligand": "F", "count": 1, "distances_Å": {"Re–F": 1.833}, "bond_order": 0.66, "relaxed_force_constant_N_per_m": 522, "ligand's_intrinsic_charge_e": -0.47}], "angles_degrees": {"F–Re–O": [110], "O–Re–O": [109]}, "centre's_charge_e": {"intrinsic": 2.17, "Bader": 2.99}, "dipole_moment_D": 1.14, "highest_filled_level_eV": -10.2, "orbital_gap_eV": 7.01, "zero_point_energy_kJ_per_mol": 32.5, "entropy_at_298_K_J_per_mol_K": 310, "strongest_harmonic_infrared_bands_[cm⁻¹,km/mol]": [[246, 11], [321, 12], [726, 102], [1039, 357], [1090, 17]], "atoms_Å": "Re 0.000 0.000 0.000; O 1.237 -0.912 -0.687; O 0.512 1.598 0.139; O -0.333 -0.602 1.536; F -1.501 -0.089 -1.048"}}, {"species": "CH4", "name": "methane", "formula": "CH4", "smiles": "C", "spin": "singlet"}], "run_times": ["search over shapes, conformers and spins, with the learned potential OrbMol-v2, 4 runs (2 to 8 atoms): 10 to 22 s each on 4 vCPUs (AMD EPYC).", "PBE0-D3(BJ) relaxations and vibrations, in the DFT code, 4 runs (2 to 8 atoms): 4 to 303 s each on 4 vCPUs (AMD EPYC).", "single points in four functionals, with PBE0's charges and bond orders, in the DFT code, 5 runs (2 to 10 atoms): 9 to 142 s each on 4 vCPUs (AMD EPYC).", "PBE0 single points without and with spin–orbit coupling, in the DFT code, 5 runs (2 to 10 atoms): 3 to 16 s each on 4 vCPUs (AMD EPYC).", "CCSD(T) in a triple-zeta basis, and MP2 in a quadruple-zeta one, in the DFT code, 2 runs (8 to 10 atoms): 41 to 98 s each on 16 vCPUs (AMD EPYC).", "CCSD(T) in a triple-zeta basis, and MP2 in a quadruple-zeta one, in the DFT code, 2 runs (2 to 5 atoms): 3 to 5 s each on 4 vCPUs (AMD EPYC).", "CCSD(T) in a triple-zeta basis, and MP2 in a quadruple-zeta one, in the DFT code (5 atoms): 50 s on 8 vCPUs (AMD EPYC).", "search for the saddle point, with the learned potential OrbMol-v2 (10 atoms): 119 s on 4 vCPUs (AMD EPYC).", "PBE0-D3(BJ) saddle search and vibrations, in the DFT code (10 atoms): 969 s on 4 vCPUs (AMD EPYC)."]}